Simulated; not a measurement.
{"formula": "Au4SnBi2Sb", "space_group": "I4/mmm", "property": "optical response and colour of a metal", "method": {"name": "r²SCAN+rVV10", "program": "dft", "known_error": "In our tests on 21 metals, its reflectance near 633 nm missed the measured one by 4 percentage points in the median, but by 19 to 28 in copper, TiN and AuAl₂, and in an earlier test by 38 in VN."}, "notes": ["The spectrum is that of independent particles, without local fields or spin–orbit coupling. The free electrons' damping isn't calculated, but taken as 0.1 eV. The transitions between bands are smeared by 0.1 eV, and their lifetimes, which would smooth peaks and dips, are left out.", "A reflectance is a flat surface's at normal incidence, and the colour is that of its mirror reflection in daylight. They and ε are means over polarisations. The film is free-standing and has that mean ε, and the sunlight is AM1.5G. The sphere is far smaller than the wavelength, and a value for a range is a mean over photon energy. The dip is the lowest clear local minimum from 390 to 750 nm, and its place is only rough.", "r²SCAN+rVV10 puts the filled d bands of Au too high, so any transitions from them begin too low, in a true metal by some tenths of an eV.", "The lowest plasmon is taken as the first energy at which ε₁ rises through zero with an ε₂ under 2, or under 5 if that zero is sharp. The strongest peak of energy loss can lie far higher. Over 8 eV ε₁ often grazes zero, so the plasmon can be many eV wide, and another zero could have counted. Its energy hasn't been tested against measurement."], "structure": {"cell": {"a": 5.765, "c": 11.529}, "sites": [["Au", "4c", 0, 0.5, 0], ["Au", "4e", 0, 0, 0.2476], ["Sn", "2a", 0, 0, 0], ["Bi", "4d", 0, 0.5, 0.25], ["Sb", "2b", 0, 0, 0.5]], "relaxed_in": "r²SCAN+rVV10", "starting_structure": "a calculated one from the Alexandria database"}, "values": {"unscreened_plasma_energy_of_free_electrons_eV": 8.28, "least_unscreened_plasma_energy_over_polarisations_eV": 7.35, "polarisation_of_plasmon_and_onset": "across c", "lowest_plasmon_eV": 9.73, "interband_onset_eV": null, "reflectance_percent": {"450 nm": 84, "550 nm": 81, "633 nm": 80, "650 nm": 81}, "permittivity_at_633_nm": {"ε1": -27, "ε2": 22}, "dip_in_reflectance": {"wavelength_nm": 580, "reflectance_percent": 79}, "interband_ε2": {"0.5 eV": 126, "0.75 eV": 50, "1 eV": 33, "1.25 eV": 32, "1.5 eV": 29, "2 eV": 21, "3 eV": 6.3, "5 eV": 3.2}, "plasmonic_quality_−ε1/ε2_at_633_nm": 1.2, "colour_CIELAB": {"L*": 92, "a*": -1, "b*": -2, "C*": 2}, "sunlight_absorbed_by_an_opaque_piece_percent": 15, "daylight_through_a_10_nm_film_percent": 14, "width_of_hyperbolic_range_eV": 0.0, "absorption_of_a_small_sphere_in_water_um2_per_um3": {"400 to 700 nm": 6.6, "700 to 1350 nm": 1.7}, "mean_interband_ε2_from_800_to_2500_nm": 45}, "ground_state": {"method": "r²SCAN+rVV10", "program": "dft", "energy_above_hull_meV_per_atom": 46, "magnetic_order": "none"}, "notes_on_the_results": {"notes": ["The free electrons' plasma energy is 8.28 eV (8.7 across c and 7.4 along c). The plasmon is given for light polarised across c, where the crystal conducts best. With the transitions between bands, the lowest plasmon lies at 9.73 eV, where that polarisation's ε₁ rises through zero and ε₂, with the free electrons' part, is 1.3.", "For light polarised across c, the ε₂ of the transitions between bands is already over 1 at 0.3 eV, the lowest energy that is looked at, so no onset is given. A clear window, in which it stays under 1 just above the plasmon, is looked for only where the plasmon lies under 5 eV.", "The absorption of a small sphere of it in water has no strong, clear peak between 0.5 and 5 eV, but rises to 165 μm² per μm³ by 5 eV. The sphere's plasmon needs ε₁ near −3.5 and a small ε₂.", "The remaining notes are on the crystal's structure and ground state.", "The crystal's relaxation began in space group Fmmm with 8 atoms in the primitive cell, and ended within 0.03 Å of the higher symmetry of space group I4/mmm."]}, "run_times": {"this_property": ["r²SCAN+rVV10 single point with independent-particle optics (8 atoms, 360 k-points, 125 bands, k·p interpolation between the k-points): 2.3 min on 4 vCPUs (AMD EPYC)."]}}